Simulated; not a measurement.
{"formula": "ScZr4Zn", "space_group": "P4/mmm", "property": "magnetic moments under pressure", "method": {"name": "r²SCAN, from cells of slightly less and more volume with the shape and atoms relaxed, at 0 K", "program": "dft", "known_error": "In our tests of r²SCAN on three strongly magnetic metals, the net moment's fall with pressure was within 12% of the measured one in two of them, but three times too small in YFe₂, and in 29 crystals whose d ln m/d ln V was 1 or more, another meta-GGA found no magnetic order in half, and typically differed by a factor of two in the rest."}, "caution": "The crystal's structure or ground state is in some doubt; see the notes after the results.", "structure": {"cell": {"a": 3.248, "c": 12.559}, "sites": [["Sc", "1a", 0, 0, 0], ["Zr", "2g", 0, 0, 0.3586], ["Zr", "2h", 0.5, 0.5, 0.1852], ["Zn", "1d", 0.5, 0.5, 0.5]], "relaxed_in": "r²SCAN", "starting_structure": "a calculated one from the Alexandria database"}, "values": {"log_moment_slope_with_log_volume": 1.67, "hydrostatic_bulk_modulus_GPa": 85.8}, "ground_state": {"method": "r²SCAN", "program": "dft", "energy_above_hull_meV_per_atom": 72, "magnetic_order": "antiferromagnetic", "kind_of_order_is_decided_in_this_method": false}, "notes_on_the_results": {"notes": ["With 2% less and more volume (steps of 0.02 in ln V), and the shape and atoms relaxed, in the same magnetic order, the pressure changes by +1.77 and −1.66 GPa, which is a bulk modulus of 85.8 GPa. Each 1% of volume changes a by 0.33% and c by 0.35%.", "The integral of the spin density's size, which is 0.16 μB per atom, changes by −3.65% when squeezed and by +3.02% when stretched, so d ln m/d ln V is 1.67.", "The remaining notes are on the crystal's structure and ground state.", "The magnetic order is undecided, since the lowest states are too close to rank with confidence. DFT often gives a metal weak moments that the real one lacks, so this one's may not be real."]}, "run_times": {"this_property": ["r²SCAN relaxation in a fixed cell, 5 runs (6 atoms, 676 k-points, spin-polarised): from 22 s (1 step) to 57 s (3 steps) on 16 vCPUs (Intel Xeon), summing to 3.4 min."]}}